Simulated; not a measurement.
{"series": "Quadrupole couplings: single H atoms in oxygen vacancies in amorphous In–Ga–Zn oxides in which Zn is 1/4 of the cations", "what_changes": "how much of the rest is Ga, in place of In, and the rate of cooling where the members' names differ in it", "about": "These values are gathered from the members' own records, and the series may have further members that aren't given here. A pair of members is compared in the methods that have both. The methods disagree on it if two put it in opposite orders, each by more than any stated margin, and it's otherwise too close to tell if one is within that margin. Signs are counted likewise. A percentage is null where the mean size is within the margin. Agreement between methods doesn't show that they're right.", "quantities": [{"quantity": "the mean over a film of the size of ²H's C_Q at an H on metal at charge +1, in MHz", "methods_and_checks": ["Plane-wave PAW DFT in VASP 6.6.1, with the potentials In_d, Ga_d_GW, Zn, O and H, at 450 eV, in a periodic amorphous cell of about 72 metal atoms, made self-consistent at the one k-point (¼, ¼, ¼). Each run begins with a rough one in PBEsol, which in a charged cell gives a BRMIX warning, as it starts from neutral atoms. Every run is a single point at a structure that r²SCAN relaxed in our DFT code, in a cell that a learned potential had quenched. A defect's structure is a minimum from a search about one site. It needn't be the lowest there, nor its charge the stable one. The cell has one defect for about 100 O, and a uniform background cancels any charge. Its O are matched to the perfect film's by the least movement, which also names any vacant site, and a distance from the defect is from the nearest of that site and its H. r²SCAN and LAK are meta-GGAs, and HSE06 is a screened hybrid. A quadrupole coupling, as NMR sees it, is C_Q = eQV_zz/h, where V_zz is the largest principal value in size of the electric field gradient at the nucleus, with the atoms at rest and no spin. η is that tensor's asymmetry, from 0 to 1, and near 1 the sign of C_Q means little. Q is 2.85783 for ²H, −25.58 for ¹⁷O, 772 for ¹¹⁵In, 107 for ⁷¹Ga and 122 for ⁶⁷Zn, in mb (Pyykkö, Mol. Phys. 116, 1328, 2018), the last good to 8%. The cores are frozen, so their polarisation is left out. The atoms described are any H, any hydroxyl's O, the nearest metal to any H on metal and, where electrons are trapped, the nearby metal or pair of metals whose spheres gain most s electrons in r²SCAN. Beside an H, those must also match the metals that hold the electrons in our DFT code. If that leaves no O or no metal, the most changed one is added, which is that within 4 Å whose 1s level the defect moves most, up or down. In, Ga and Zn count as bonded to O within 2.65, 2.35 and 2.5 Å, and to H within 2.45, 2.2 and 2.25, and H to O within 1.3. Against PySCF's r²SCAN with all electrons in 11 small molecules, the gradients at In, Ga and Zn were on average 10 to 12% too small with the usual potentials, and 2 to 4% with semicore ones, which free the next s and p shells. With either they were about 4% too small at O, and 3% too large at H. In four cells of amorphous InGaZnO₄, semicore potentials raised In's by 10%, Ga's by 9% and Zn's by 4%. No value here is corrected for that. In five defects' cells with the usual potentials, a cutoff of 600 eV or four k-points moved an element's in r²SCAN by under 1% on average. No larger cell was tried, and no second code has repeated a film. Against seven measured couplings of Zn, Ga and O in crystalline oxides and hydroxides, r²SCAN's median miss was 20%, which misses our bar of 15%, LAK's 20% and HSE06's 18%. r²SCAN's were 20 to 26% too small at three Ga, 43% at the one Zn, and up to 17% too large at three O. With semicore potentials, which we tried afterwards, its median miss was 18%. We found none at In or H, or in a film. Sites with no such form, which can be most of them, give no value. Two sites that lead to one form count once, and a quantity is over those that have it in all its methods. The methods share their atoms, so they can agree on a difference that is only the sample's scatter."], "members": [{"member": "In:Ga:Zn = 2:1:1, cooled at 10 K/ps", "note": "Over 24 values, with a standard error of about 0.004. In 4, the form leaves a lasting rearrangement of the film.", "r²SCAN": 0.052, "LAK": 0.054, "HSE06": 0.053}, {"member": "In:Ga:Zn = 1:2:1, cooled at 10 K/ps", "note": "Over 24 values, with a standard error of about 0.003. In 7, the form leaves a lasting rearrangement of the film. In 2, the form lies over another that a wider search found at its site.", "r²SCAN": 0.068, "LAK": 0.071, "HSE06": 0.07}], "agreement": {"margin": 0.005, "all methods": {"on_each_member's_sign": {"agree": 2, "disagree": 0}, "on_each_pair's_order": {"agree": 1, "disagree": 0}}, "LAK against r²SCAN": {"on_each_member's_sign": {"agree": 2, "disagree": 0}, "on_each_pair's_order": {"agree": 1, "disagree": 0}, "mean_difference": 0.0025, "mean_absolute_difference_as_percent_of_the_mean_size": 4.2, "mean_absolute_difference_in_changes_between_members_as_percent_of_their_mean_size": 6.2}, "HSE06 against r²SCAN": {"on_each_member's_sign": {"agree": 2, "disagree": 0}, "on_each_pair's_order": {"agree": 1, "disagree": 0}, "mean_difference": 0.0015, "mean_absolute_difference_as_percent_of_the_mean_size": 2.5, "mean_absolute_difference_in_changes_between_members_as_percent_of_their_mean_size": 6.3}}}, {"quantity": "the mean over a film of the size of ²H's C_Q at an H on metal at charge −1 (with two electrons trapped on metals), in MHz", "methods_and_checks": ["Plane-wave PAW DFT in VASP 6.6.1, with the potentials In_d, Ga_d_GW, Zn, O and H, at 450 eV, in a periodic amorphous cell of about 72 metal atoms, made self-consistent at the one k-point (¼, ¼, ¼). Each run begins with a rough one in PBEsol, which in a charged cell gives a BRMIX warning, as it starts from neutral atoms. Every run is a single point at a structure that r²SCAN relaxed in our DFT code, in a cell that a learned potential had quenched. A defect's structure is a minimum from a search about one site. It needn't be the lowest there, nor its charge the stable one. The cell has one defect for about 100 O, and a uniform background cancels any charge. Its O are matched to the perfect film's by the least movement, which also names any vacant site, and a distance from the defect is from the nearest of that site and its H. r²SCAN and LAK are meta-GGAs, and HSE06 is a screened hybrid. A quadrupole coupling, as NMR sees it, is C_Q = eQV_zz/h, where V_zz is the largest principal value in size of the electric field gradient at the nucleus, with the atoms at rest and no spin. η is that tensor's asymmetry, from 0 to 1, and near 1 the sign of C_Q means little. Q is 2.85783 for ²H, −25.58 for ¹⁷O, 772 for ¹¹⁵In, 107 for ⁷¹Ga and 122 for ⁶⁷Zn, in mb (Pyykkö, Mol. Phys. 116, 1328, 2018), the last good to 8%. The cores are frozen, so their polarisation is left out. The atoms described are any H, any hydroxyl's O, the nearest metal to any H on metal and, where electrons are trapped, the nearby metal or pair of metals whose spheres gain most s electrons in r²SCAN. Beside an H, those must also match the metals that hold the electrons in our DFT code. If that leaves no O or no metal, the most changed one is added, which is that within 4 Å whose 1s level the defect moves most, up or down. In, Ga and Zn count as bonded to O within 2.65, 2.35 and 2.5 Å, and to H within 2.45, 2.2 and 2.25, and H to O within 1.3. Against PySCF's r²SCAN with all electrons in 11 small molecules, the gradients at In, Ga and Zn were on average 10 to 12% too small with the usual potentials, and 2 to 4% with semicore ones, which free the next s and p shells. With either they were about 4% too small at O, and 3% too large at H. In four cells of amorphous InGaZnO₄, semicore potentials raised In's by 10%, Ga's by 9% and Zn's by 4%. No value here is corrected for that. In five defects' cells with the usual potentials, a cutoff of 600 eV or four k-points moved an element's in r²SCAN by under 1% on average. No larger cell was tried, and no second code has repeated a film. Against seven measured couplings of Zn, Ga and O in crystalline oxides and hydroxides, r²SCAN's median miss was 20%, which misses our bar of 15%, LAK's 20% and HSE06's 18%. r²SCAN's were 20 to 26% too small at three Ga, 43% at the one Zn, and up to 17% too large at three O. With semicore potentials, which we tried afterwards, its median miss was 18%. We found none at In or H, or in a film. Sites with no such form, which can be most of them, give no value. Two sites that lead to one form count once, and a quantity is over those that have it in all its methods. The methods share their atoms, so they can agree on a difference that is only the sample's scatter."], "members": [{"member": "In:Ga:Zn = 2:1:1, cooled at 10 K/ps", "note": "Over 34 values, with a standard error of about 0.003. In 26, the form is shallow in r²SCAN, and may ionise in a larger cell. In 21, the form lies over another that a wider search found at its site. In 34, the form is of a sort that in HSE06 is almost never as stable as charge +1, except in Ga-rich films with no In. In 6, the form leaves a lasting rearrangement of the film. In 3, the form relaxes to another structure in HSE06.", "r²SCAN": 0.059, "LAK": 0.062, "HSE06": 0.061}, {"member": "In:Ga:Zn = 1:2:1, cooled at 10 K/ps", "note": "Over 28 values, with a standard error of about 0.003. In 28, the form is of a sort that in HSE06 is almost never as stable as charge +1, except in Ga-rich films with no In. In 7, the form leaves a lasting rearrangement of the film. In 13, the form lies over another that a wider search found at its site. In 9, the form is shallow in r²SCAN, and may ionise in a larger cell. In 1, the form relaxes to another structure in HSE06.", "r²SCAN": 0.069, "LAK": 0.071, "HSE06": 0.07}], "agreement": {"margin": 0.005, "all methods": {"on_each_member's_sign": {"agree": 2, "disagree": 0}, "on_each_pair's_order": {"agree": 1, "disagree": 0}}, "LAK against r²SCAN": {"on_each_member's_sign": {"agree": 2, "disagree": 0}, "on_each_pair's_order": {"agree": 1, "disagree": 0}, "mean_difference": 0.0025, "mean_absolute_difference_as_percent_of_the_mean_size": 3.9, "mean_absolute_difference_in_changes_between_members_as_percent_of_their_mean_size": 10.0}, "HSE06 against r²SCAN": {"on_each_member's_sign": {"agree": 2, "disagree": 0}, "on_each_pair's_order": {"agree": 1, "disagree": 0}, "mean_difference": 0.0015, "mean_absolute_difference_as_percent_of_the_mean_size": 2.3, "mean_absolute_difference_in_changes_between_members_as_percent_of_their_mean_size": 10.0}}}, {"quantity": "the mean over a film of the size of ¹¹⁵In's C_Q at a metal with a share of the trapped electrons at charge −1 (with two electrons trapped on metals), in MHz", "methods_and_checks": ["Plane-wave PAW DFT in VASP 6.6.1, with the potentials In_d, Ga_d_GW, Zn, O and H, at 450 eV, in a periodic amorphous cell of about 72 metal atoms, made self-consistent at the one k-point (¼, ¼, ¼). Each run begins with a rough one in PBEsol, which in a charged cell gives a BRMIX warning, as it starts from neutral atoms. Every run is a single point at a structure that r²SCAN relaxed in our DFT code, in a cell that a learned potential had quenched. A defect's structure is a minimum from a search about one site. It needn't be the lowest there, nor its charge the stable one. The cell has one defect for about 100 O, and a uniform background cancels any charge. Its O are matched to the perfect film's by the least movement, which also names any vacant site, and a distance from the defect is from the nearest of that site and its H. r²SCAN and LAK are meta-GGAs, and HSE06 is a screened hybrid. A quadrupole coupling, as NMR sees it, is C_Q = eQV_zz/h, where V_zz is the largest principal value in size of the electric field gradient at the nucleus, with the atoms at rest and no spin. η is that tensor's asymmetry, from 0 to 1, and near 1 the sign of C_Q means little. Q is 2.85783 for ²H, −25.58 for ¹⁷O, 772 for ¹¹⁵In, 107 for ⁷¹Ga and 122 for ⁶⁷Zn, in mb (Pyykkö, Mol. Phys. 116, 1328, 2018), the last good to 8%. The cores are frozen, so their polarisation is left out. The atoms described are any H, any hydroxyl's O, the nearest metal to any H on metal and, where electrons are trapped, the nearby metal or pair of metals whose spheres gain most s electrons in r²SCAN. Beside an H, those must also match the metals that hold the electrons in our DFT code. If that leaves no O or no metal, the most changed one is added, which is that within 4 Å whose 1s level the defect moves most, up or down. In, Ga and Zn count as bonded to O within 2.65, 2.35 and 2.5 Å, and to H within 2.45, 2.2 and 2.25, and H to O within 1.3. Against PySCF's r²SCAN with all electrons in 11 small molecules, the gradients at In, Ga and Zn were on average 10 to 12% too small with the usual potentials, and 2 to 4% with semicore ones, which free the next s and p shells. With either they were about 4% too small at O, and 3% too large at H. In four cells of amorphous InGaZnO₄, semicore potentials raised In's by 10%, Ga's by 9% and Zn's by 4%. No value here is corrected for that. In five defects' cells with the usual potentials, a cutoff of 600 eV or four k-points moved an element's in r²SCAN by under 1% on average. No larger cell was tried, and no second code has repeated a film. Against seven measured couplings of Zn, Ga and O in crystalline oxides and hydroxides, r²SCAN's median miss was 20%, which misses our bar of 15%, LAK's 20% and HSE06's 18%. r²SCAN's were 20 to 26% too small at three Ga, 43% at the one Zn, and up to 17% too large at three O. With semicore potentials, which we tried afterwards, its median miss was 18%. We found none at In or H, or in a film. Sites with no such form, which can be most of them, give no value. Two sites that lead to one form count once, and a quantity is over those that have it in all its methods. The methods share their atoms, so they can agree on a difference that is only the sample's scatter."], "members": [{"member": "In:Ga:Zn = 2:1:1, cooled at 10 K/ps", "note": "Over 33 values, with a standard error of about 11. In 27, the form is shallow in r²SCAN, and may ionise in a larger cell. In 18, the form lies over another that a wider search found at its site. In 33, the form is of a sort that in HSE06 is almost never as stable as charge +1, except in Ga-rich films with no In. In 5, the form leaves a lasting rearrangement of the film. In 1, the form relaxes to another structure in HSE06.", "r²SCAN": 262.0, "LAK": 270.0, "HSE06": 279.0}, {"member": "In:Ga:Zn = 1:2:1, cooled at 10 K/ps", "note": "Over 22 values, with a standard error of about 18. In 22, the form is of a sort that in HSE06 is almost never as stable as charge +1, except in Ga-rich films with no In. In 6, the form leaves a lasting rearrangement of the film. In 12, the form lies over another that a wider search found at its site. In 6, the form is shallow in r²SCAN, and may ionise in a larger cell. In 1, the form relaxes to another structure in HSE06.", "r²SCAN": 311.0, "LAK": 320.0, "HSE06": 330.0}], "agreement": {"margin": 26.0, "all methods": {"on_each_member's_sign": {"agree": 2, "disagree": 0}, "on_each_pair's_order": {"agree": 1, "disagree": 0}}, "LAK against r²SCAN": {"on_each_member's_sign": {"agree": 2, "disagree": 0}, "on_each_pair's_order": {"agree": 1, "disagree": 0}, "mean_difference": 8.5, "mean_absolute_difference_as_percent_of_the_mean_size": 3.0, "mean_absolute_difference_in_changes_between_members_as_percent_of_their_mean_size": 2.0}, "HSE06 against r²SCAN": {"on_each_member's_sign": {"agree": 2, "disagree": 0}, "on_each_pair's_order": {"agree": 1, "disagree": 0}, "mean_difference": 18.0, "mean_absolute_difference_as_percent_of_the_mean_size": 6.3, "mean_absolute_difference_in_changes_between_members_as_percent_of_their_mean_size": 4.1}}}, {"quantity": "the mean over a film of the size of ¹¹⁵In's C_Q at the nearest metal to an H on metal at charge −1 (with two electrons trapped on metals), in MHz", "methods_and_checks": ["Plane-wave PAW DFT in VASP 6.6.1, with the potentials In_d, Ga_d_GW, Zn, O and H, at 450 eV, in a periodic amorphous cell of about 72 metal atoms, made self-consistent at the one k-point (¼, ¼, ¼). Each run begins with a rough one in PBEsol, which in a charged cell gives a BRMIX warning, as it starts from neutral atoms. Every run is a single point at a structure that r²SCAN relaxed in our DFT code, in a cell that a learned potential had quenched. A defect's structure is a minimum from a search about one site. It needn't be the lowest there, nor its charge the stable one. The cell has one defect for about 100 O, and a uniform background cancels any charge. Its O are matched to the perfect film's by the least movement, which also names any vacant site, and a distance from the defect is from the nearest of that site and its H. r²SCAN and LAK are meta-GGAs, and HSE06 is a screened hybrid. A quadrupole coupling, as NMR sees it, is C_Q = eQV_zz/h, where V_zz is the largest principal value in size of the electric field gradient at the nucleus, with the atoms at rest and no spin. η is that tensor's asymmetry, from 0 to 1, and near 1 the sign of C_Q means little. Q is 2.85783 for ²H, −25.58 for ¹⁷O, 772 for ¹¹⁵In, 107 for ⁷¹Ga and 122 for ⁶⁷Zn, in mb (Pyykkö, Mol. Phys. 116, 1328, 2018), the last good to 8%. The cores are frozen, so their polarisation is left out. The atoms described are any H, any hydroxyl's O, the nearest metal to any H on metal and, where electrons are trapped, the nearby metal or pair of metals whose spheres gain most s electrons in r²SCAN. Beside an H, those must also match the metals that hold the electrons in our DFT code. If that leaves no O or no metal, the most changed one is added, which is that within 4 Å whose 1s level the defect moves most, up or down. In, Ga and Zn count as bonded to O within 2.65, 2.35 and 2.5 Å, and to H within 2.45, 2.2 and 2.25, and H to O within 1.3. Against PySCF's r²SCAN with all electrons in 11 small molecules, the gradients at In, Ga and Zn were on average 10 to 12% too small with the usual potentials, and 2 to 4% with semicore ones, which free the next s and p shells. With either they were about 4% too small at O, and 3% too large at H. In four cells of amorphous InGaZnO₄, semicore potentials raised In's by 10%, Ga's by 9% and Zn's by 4%. No value here is corrected for that. In five defects' cells with the usual potentials, a cutoff of 600 eV or four k-points moved an element's in r²SCAN by under 1% on average. No larger cell was tried, and no second code has repeated a film. Against seven measured couplings of Zn, Ga and O in crystalline oxides and hydroxides, r²SCAN's median miss was 20%, which misses our bar of 15%, LAK's 20% and HSE06's 18%. r²SCAN's were 20 to 26% too small at three Ga, 43% at the one Zn, and up to 17% too large at three O. With semicore potentials, which we tried afterwards, its median miss was 18%. We found none at In or H, or in a film. Sites with no such form, which can be most of them, give no value. Two sites that lead to one form count once, and a quantity is over those that have it in all its methods. The methods share their atoms, so they can agree on a difference that is only the sample's scatter."], "members": [{"member": "In:Ga:Zn = 2:1:1, cooled at 10 K/ps", "note": "Over 10 values, with a standard error of about 33. In 7, the form is shallow in r²SCAN, and may ionise in a larger cell. In 4, the form lies over another that a wider search found at its site. In 10, the form is of a sort that in HSE06 is almost never as stable as charge +1, except in Ga-rich films with no In. In 2, the form leaves a lasting rearrangement of the film.", "r²SCAN": 290.0, "LAK": 288.0, "HSE06": 303.0}, {"member": "In:Ga:Zn = 1:2:1, cooled at 10 K/ps", "note": "Over 4 values, with a standard error of about 48. In 2, the form lies over another that a wider search found at its site. In 4, the form is of a sort that in HSE06 is almost never as stable as charge +1, except in Ga-rich films with no In. In 1, the form is shallow in r²SCAN, and may ionise in a larger cell.", "r²SCAN": 317.0, "LAK": 316.0, "HSE06": 333.0}], "agreement": {"margin": 68.0, "all methods": {"on_each_member's_sign": {"agree": 2, "disagree": 0}, "on_each_pair's_order": {"agree": 0, "disagree": 0, "too_close_to_tell": 1}}, "LAK against r²SCAN": {"on_each_member's_sign": {"agree": 2, "disagree": 0}, "on_each_pair's_order": {"agree": 0, "disagree": 0, "too_close_to_tell": 1}, "mean_difference": -1.5, "mean_absolute_difference_as_percent_of_the_mean_size": 0.5, "mean_absolute_difference_in_changes_between_members_as_percent_of_their_mean_size": null}, "HSE06 against r²SCAN": {"on_each_member's_sign": {"agree": 2, "disagree": 0}, "on_each_pair's_order": {"agree": 0, "disagree": 0, "too_close_to_tell": 1}, "mean_difference": 14.5, "mean_absolute_difference_as_percent_of_the_mean_size": 4.8, "mean_absolute_difference_in_changes_between_members_as_percent_of_their_mean_size": null}}}, {"quantity": "the mean over a film of the size of ¹⁷O's C_Q at the most changed O within 4 Å at charge +1, in MHz", "methods_and_checks": ["Plane-wave PAW DFT in VASP 6.6.1, with the potentials In_d, Ga_d_GW, Zn, O and H, at 450 eV, in a periodic amorphous cell of about 72 metal atoms, made self-consistent at the one k-point (¼, ¼, ¼). Each run begins with a rough one in PBEsol, which in a charged cell gives a BRMIX warning, as it starts from neutral atoms. Every run is a single point at a structure that r²SCAN relaxed in our DFT code, in a cell that a learned potential had quenched. A defect's structure is a minimum from a search about one site. It needn't be the lowest there, nor its charge the stable one. The cell has one defect for about 100 O, and a uniform background cancels any charge. Its O are matched to the perfect film's by the least movement, which also names any vacant site, and a distance from the defect is from the nearest of that site and its H. r²SCAN and LAK are meta-GGAs, and HSE06 is a screened hybrid. A quadrupole coupling, as NMR sees it, is C_Q = eQV_zz/h, where V_zz is the largest principal value in size of the electric field gradient at the nucleus, with the atoms at rest and no spin. η is that tensor's asymmetry, from 0 to 1, and near 1 the sign of C_Q means little. Q is 2.85783 for ²H, −25.58 for ¹⁷O, 772 for ¹¹⁵In, 107 for ⁷¹Ga and 122 for ⁶⁷Zn, in mb (Pyykkö, Mol. Phys. 116, 1328, 2018), the last good to 8%. The cores are frozen, so their polarisation is left out. The atoms described are any H, any hydroxyl's O, the nearest metal to any H on metal and, where electrons are trapped, the nearby metal or pair of metals whose spheres gain most s electrons in r²SCAN. Beside an H, those must also match the metals that hold the electrons in our DFT code. If that leaves no O or no metal, the most changed one is added, which is that within 4 Å whose 1s level the defect moves most, up or down. In, Ga and Zn count as bonded to O within 2.65, 2.35 and 2.5 Å, and to H within 2.45, 2.2 and 2.25, and H to O within 1.3. Against PySCF's r²SCAN with all electrons in 11 small molecules, the gradients at In, Ga and Zn were on average 10 to 12% too small with the usual potentials, and 2 to 4% with semicore ones, which free the next s and p shells. With either they were about 4% too small at O, and 3% too large at H. In four cells of amorphous InGaZnO₄, semicore potentials raised In's by 10%, Ga's by 9% and Zn's by 4%. No value here is corrected for that. In five defects' cells with the usual potentials, a cutoff of 600 eV or four k-points moved an element's in r²SCAN by under 1% on average. No larger cell was tried, and no second code has repeated a film. Against seven measured couplings of Zn, Ga and O in crystalline oxides and hydroxides, r²SCAN's median miss was 20%, which misses our bar of 15%, LAK's 20% and HSE06's 18%. r²SCAN's were 20 to 26% too small at three Ga, 43% at the one Zn, and up to 17% too large at three O. With semicore potentials, which we tried afterwards, its median miss was 18%. We found none at In or H, or in a film. Sites with no such form, which can be most of them, give no value. Two sites that lead to one form count once, and a quantity is over those that have it in all its methods. The methods share their atoms, so they can agree on a difference that is only the sample's scatter."], "members": [{"member": "In:Ga:Zn = 2:1:1, cooled at 10 K/ps", "note": "Over 24 values, with a standard error of about 0.28. In 4, the form leaves a lasting rearrangement of the film.", "r²SCAN": 3.02, "LAK": 2.85, "HSE06": 3.15}, {"member": "In:Ga:Zn = 1:2:1, cooled at 10 K/ps", "note": "Over 24 values, with a standard error of about 0.33. In 7, the form leaves a lasting rearrangement of the film. In 2, the form lies over another that a wider search found at its site.", "r²SCAN": 4.55, "LAK": 4.3, "HSE06": 4.7}], "agreement": {"margin": 0.46, "all methods": {"on_each_member's_sign": {"agree": 2, "disagree": 0}, "on_each_pair's_order": {"agree": 1, "disagree": 0}}, "LAK against r²SCAN": {"on_each_member's_sign": {"agree": 2, "disagree": 0}, "on_each_pair's_order": {"agree": 1, "disagree": 0}, "mean_difference": -0.21, "mean_absolute_difference_as_percent_of_the_mean_size": 5.5, "mean_absolute_difference_in_changes_between_members_as_percent_of_their_mean_size": 5.2}, "HSE06 against r²SCAN": {"on_each_member's_sign": {"agree": 2, "disagree": 0}, "on_each_pair's_order": {"agree": 1, "disagree": 0}, "mean_difference": 0.14, "mean_absolute_difference_as_percent_of_the_mean_size": 3.7, "mean_absolute_difference_in_changes_between_members_as_percent_of_their_mean_size": 1.3}}}, {"quantity": "the mean over a film of the size of ¹⁷O's C_Q at the most changed O within 4 Å at charge −1 (with two electrons trapped on metals), in MHz", "methods_and_checks": ["Plane-wave PAW DFT in VASP 6.6.1, with the potentials In_d, Ga_d_GW, Zn, O and H, at 450 eV, in a periodic amorphous cell of about 72 metal atoms, made self-consistent at the one k-point (¼, ¼, ¼). Each run begins with a rough one in PBEsol, which in a charged cell gives a BRMIX warning, as it starts from neutral atoms. Every run is a single point at a structure that r²SCAN relaxed in our DFT code, in a cell that a learned potential had quenched. A defect's structure is a minimum from a search about one site. It needn't be the lowest there, nor its charge the stable one. The cell has one defect for about 100 O, and a uniform background cancels any charge. Its O are matched to the perfect film's by the least movement, which also names any vacant site, and a distance from the defect is from the nearest of that site and its H. r²SCAN and LAK are meta-GGAs, and HSE06 is a screened hybrid. A quadrupole coupling, as NMR sees it, is C_Q = eQV_zz/h, where V_zz is the largest principal value in size of the electric field gradient at the nucleus, with the atoms at rest and no spin. η is that tensor's asymmetry, from 0 to 1, and near 1 the sign of C_Q means little. Q is 2.85783 for ²H, −25.58 for ¹⁷O, 772 for ¹¹⁵In, 107 for ⁷¹Ga and 122 for ⁶⁷Zn, in mb (Pyykkö, Mol. Phys. 116, 1328, 2018), the last good to 8%. The cores are frozen, so their polarisation is left out. The atoms described are any H, any hydroxyl's O, the nearest metal to any H on metal and, where electrons are trapped, the nearby metal or pair of metals whose spheres gain most s electrons in r²SCAN. Beside an H, those must also match the metals that hold the electrons in our DFT code. If that leaves no O or no metal, the most changed one is added, which is that within 4 Å whose 1s level the defect moves most, up or down. In, Ga and Zn count as bonded to O within 2.65, 2.35 and 2.5 Å, and to H within 2.45, 2.2 and 2.25, and H to O within 1.3. Against PySCF's r²SCAN with all electrons in 11 small molecules, the gradients at In, Ga and Zn were on average 10 to 12% too small with the usual potentials, and 2 to 4% with semicore ones, which free the next s and p shells. With either they were about 4% too small at O, and 3% too large at H. In four cells of amorphous InGaZnO₄, semicore potentials raised In's by 10%, Ga's by 9% and Zn's by 4%. No value here is corrected for that. In five defects' cells with the usual potentials, a cutoff of 600 eV or four k-points moved an element's in r²SCAN by under 1% on average. No larger cell was tried, and no second code has repeated a film. Against seven measured couplings of Zn, Ga and O in crystalline oxides and hydroxides, r²SCAN's median miss was 20%, which misses our bar of 15%, LAK's 20% and HSE06's 18%. r²SCAN's were 20 to 26% too small at three Ga, 43% at the one Zn, and up to 17% too large at three O. With semicore potentials, which we tried afterwards, its median miss was 18%. We found none at In or H, or in a film. Sites with no such form, which can be most of them, give no value. Two sites that lead to one form count once, and a quantity is over those that have it in all its methods. The methods share their atoms, so they can agree on a difference that is only the sample's scatter."], "members": [{"member": "In:Ga:Zn = 2:1:1, cooled at 10 K/ps", "note": "Over 34 values, with a standard error of about 0.22. In 26, the form is shallow in r²SCAN, and may ionise in a larger cell. In 21, the form lies over another that a wider search found at its site. In 34, the form is of a sort that in HSE06 is almost never as stable as charge +1, except in Ga-rich films with no In. In 6, the form leaves a lasting rearrangement of the film. In 3, the form relaxes to another structure in HSE06.", "r²SCAN": 4.0, "LAK": 3.76, "HSE06": 4.17}, {"member": "In:Ga:Zn = 1:2:1, cooled at 10 K/ps", "note": "Over 28 values, with a standard error of about 0.22. In 28, the form is of a sort that in HSE06 is almost never as stable as charge +1, except in Ga-rich films with no In. In 7, the form leaves a lasting rearrangement of the film. In 13, the form lies over another that a wider search found at its site. In 9, the form is shallow in r²SCAN, and may ionise in a larger cell. In 1, the form relaxes to another structure in HSE06.", "r²SCAN": 4.27, "LAK": 4.03, "HSE06": 4.42}], "agreement": {"margin": 0.31, "all methods": {"on_each_member's_sign": {"agree": 2, "disagree": 0}, "on_each_pair's_order": {"agree": 0, "disagree": 0, "too_close_to_tell": 1}}, "LAK against r²SCAN": {"on_each_member's_sign": {"agree": 2, "disagree": 0}, "on_each_pair's_order": {"agree": 0, "disagree": 0, "too_close_to_tell": 1}, "mean_difference": -0.24, "mean_absolute_difference_as_percent_of_the_mean_size": 5.8, "mean_absolute_difference_in_changes_between_members_as_percent_of_their_mean_size": null}, "HSE06 against r²SCAN": {"on_each_member's_sign": {"agree": 2, "disagree": 0}, "on_each_pair's_order": {"agree": 0, "disagree": 0, "too_close_to_tell": 1}, "mean_difference": 0.16, "mean_absolute_difference_as_percent_of_the_mean_size": 3.9, "mean_absolute_difference_in_changes_between_members_as_percent_of_their_mean_size": null}}}, {"quantity": "the mean over a film of the size of ⁶⁷Zn's C_Q at a metal with a share of the trapped electrons at charge −1 (with two electrons trapped on metals), in MHz", "methods_and_checks": ["Plane-wave PAW DFT in VASP 6.6.1, with the potentials In_d, Ga_d_GW, Zn, O and H, at 450 eV, in a periodic amorphous cell of about 72 metal atoms, made self-consistent at the one k-point (¼, ¼, ¼). Each run begins with a rough one in PBEsol, which in a charged cell gives a BRMIX warning, as it starts from neutral atoms. Every run is a single point at a structure that r²SCAN relaxed in our DFT code, in a cell that a learned potential had quenched. A defect's structure is a minimum from a search about one site. It needn't be the lowest there, nor its charge the stable one. The cell has one defect for about 100 O, and a uniform background cancels any charge. Its O are matched to the perfect film's by the least movement, which also names any vacant site, and a distance from the defect is from the nearest of that site and its H. r²SCAN and LAK are meta-GGAs, and HSE06 is a screened hybrid. A quadrupole coupling, as NMR sees it, is C_Q = eQV_zz/h, where V_zz is the largest principal value in size of the electric field gradient at the nucleus, with the atoms at rest and no spin. η is that tensor's asymmetry, from 0 to 1, and near 1 the sign of C_Q means little. Q is 2.85783 for ²H, −25.58 for ¹⁷O, 772 for ¹¹⁵In, 107 for ⁷¹Ga and 122 for ⁶⁷Zn, in mb (Pyykkö, Mol. Phys. 116, 1328, 2018), the last good to 8%. The cores are frozen, so their polarisation is left out. The atoms described are any H, any hydroxyl's O, the nearest metal to any H on metal and, where electrons are trapped, the nearby metal or pair of metals whose spheres gain most s electrons in r²SCAN. Beside an H, those must also match the metals that hold the electrons in our DFT code. If that leaves no O or no metal, the most changed one is added, which is that within 4 Å whose 1s level the defect moves most, up or down. In, Ga and Zn count as bonded to O within 2.65, 2.35 and 2.5 Å, and to H within 2.45, 2.2 and 2.25, and H to O within 1.3. Against PySCF's r²SCAN with all electrons in 11 small molecules, the gradients at In, Ga and Zn were on average 10 to 12% too small with the usual potentials, and 2 to 4% with semicore ones, which free the next s and p shells. With either they were about 4% too small at O, and 3% too large at H. In four cells of amorphous InGaZnO₄, semicore potentials raised In's by 10%, Ga's by 9% and Zn's by 4%. No value here is corrected for that. In five defects' cells with the usual potentials, a cutoff of 600 eV or four k-points moved an element's in r²SCAN by under 1% on average. No larger cell was tried, and no second code has repeated a film. Against seven measured couplings of Zn, Ga and O in crystalline oxides and hydroxides, r²SCAN's median miss was 20%, which misses our bar of 15%, LAK's 20% and HSE06's 18%. r²SCAN's were 20 to 26% too small at three Ga, 43% at the one Zn, and up to 17% too large at three O. With semicore potentials, which we tried afterwards, its median miss was 18%. We found none at In or H, or in a film. Sites with no such form, which can be most of them, give no value. Two sites that lead to one form count once, and a quantity is over those that have it in all its methods. The methods share their atoms, so they can agree on a difference that is only the sample's scatter."], "members": [{"member": "In:Ga:Zn = 2:1:1, cooled at 10 K/ps", "note": "Over 5 values, with a standard error of about 4.3. In 4, the form is shallow in r²SCAN, and may ionise in a larger cell. In 2, the form leaves a lasting rearrangement of the film. In 4, the form lies over another that a wider search found at its site. In 5, the form is of a sort that in HSE06 is almost never as stable as charge +1, except in Ga-rich films with no In. In 1, the form relaxes to another structure in HSE06.", "r²SCAN": 26.5, "LAK": 27.3, "HSE06": 27.6}, {"member": "In:Ga:Zn = 1:2:1, cooled at 10 K/ps", "note": "Over 7 values, with a standard error of about 2.1. In 7, the form is of a sort that in HSE06 is almost never as stable as charge +1, except in Ga-rich films with no In. In 3, the form is shallow in r²SCAN, and may ionise in a larger cell. In 3, the form lies over another that a wider search found at its site.", "r²SCAN": 20.6, "LAK": 21.3, "HSE06": 21.3}], "agreement": {"margin": 6.1, "all methods": {"on_each_member's_sign": {"agree": 2, "disagree": 0}, "on_each_pair's_order": {"agree": 0, "disagree": 0, "too_close_to_tell": 1}}, "LAK against r²SCAN": {"on_each_member's_sign": {"agree": 2, "disagree": 0}, "on_each_pair's_order": {"agree": 0, "disagree": 0, "too_close_to_tell": 1}, "mean_difference": 0.75, "mean_absolute_difference_as_percent_of_the_mean_size": 3.2, "mean_absolute_difference_in_changes_between_members_as_percent_of_their_mean_size": null}, "HSE06 against r²SCAN": {"on_each_member's_sign": {"agree": 2, "disagree": 0}, "on_each_pair's_order": {"agree": 0, "disagree": 0, "too_close_to_tell": 1}, "mean_difference": 0.9, "mean_absolute_difference_as_percent_of_the_mean_size": 3.8, "mean_absolute_difference_in_changes_between_members_as_percent_of_their_mean_size": null}}}, {"quantity": "the mean over a film of the size of ⁶⁷Zn's C_Q at the nearest metal to an H on metal at charge +1, in MHz", "methods_and_checks": ["Plane-wave PAW DFT in VASP 6.6.1, with the potentials In_d, Ga_d_GW, Zn, O and H, at 450 eV, in a periodic amorphous cell of about 72 metal atoms, made self-consistent at the one k-point (¼, ¼, ¼). Each run begins with a rough one in PBEsol, which in a charged cell gives a BRMIX warning, as it starts from neutral atoms. Every run is a single point at a structure that r²SCAN relaxed in our DFT code, in a cell that a learned potential had quenched. A defect's structure is a minimum from a search about one site. It needn't be the lowest there, nor its charge the stable one. The cell has one defect for about 100 O, and a uniform background cancels any charge. Its O are matched to the perfect film's by the least movement, which also names any vacant site, and a distance from the defect is from the nearest of that site and its H. r²SCAN and LAK are meta-GGAs, and HSE06 is a screened hybrid. A quadrupole coupling, as NMR sees it, is C_Q = eQV_zz/h, where V_zz is the largest principal value in size of the electric field gradient at the nucleus, with the atoms at rest and no spin. η is that tensor's asymmetry, from 0 to 1, and near 1 the sign of C_Q means little. Q is 2.85783 for ²H, −25.58 for ¹⁷O, 772 for ¹¹⁵In, 107 for ⁷¹Ga and 122 for ⁶⁷Zn, in mb (Pyykkö, Mol. Phys. 116, 1328, 2018), the last good to 8%. The cores are frozen, so their polarisation is left out. The atoms described are any H, any hydroxyl's O, the nearest metal to any H on metal and, where electrons are trapped, the nearby metal or pair of metals whose spheres gain most s electrons in r²SCAN. Beside an H, those must also match the metals that hold the electrons in our DFT code. If that leaves no O or no metal, the most changed one is added, which is that within 4 Å whose 1s level the defect moves most, up or down. In, Ga and Zn count as bonded to O within 2.65, 2.35 and 2.5 Å, and to H within 2.45, 2.2 and 2.25, and H to O within 1.3. Against PySCF's r²SCAN with all electrons in 11 small molecules, the gradients at In, Ga and Zn were on average 10 to 12% too small with the usual potentials, and 2 to 4% with semicore ones, which free the next s and p shells. With either they were about 4% too small at O, and 3% too large at H. In four cells of amorphous InGaZnO₄, semicore potentials raised In's by 10%, Ga's by 9% and Zn's by 4%. No value here is corrected for that. In five defects' cells with the usual potentials, a cutoff of 600 eV or four k-points moved an element's in r²SCAN by under 1% on average. No larger cell was tried, and no second code has repeated a film. Against seven measured couplings of Zn, Ga and O in crystalline oxides and hydroxides, r²SCAN's median miss was 20%, which misses our bar of 15%, LAK's 20% and HSE06's 18%. r²SCAN's were 20 to 26% too small at three Ga, 43% at the one Zn, and up to 17% too large at three O. With semicore potentials, which we tried afterwards, its median miss was 18%. We found none at In or H, or in a film. Sites with no such form, which can be most of them, give no value. Two sites that lead to one form count once, and a quantity is over those that have it in all its methods. The methods share their atoms, so they can agree on a difference that is only the sample's scatter."], "members": [{"member": "In:Ga:Zn = 2:1:1, cooled at 10 K/ps", "note": "Over 7 values, with a standard error of about 2.0. In 1, the form leaves a lasting rearrangement of the film.", "r²SCAN": 21.2, "LAK": 21.6, "HSE06": 21.8}, {"member": "In:Ga:Zn = 1:2:1, cooled at 10 K/ps", "note": "Over 4 values, with a standard error of about 4.6. In 2, the form leaves a lasting rearrangement of the film. In 2, the form lies over another that a wider search found at its site.", "r²SCAN": 21.2, "LAK": 21.5, "HSE06": 21.3}], "agreement": {"margin": 6.5, "all methods": {"on_each_member's_sign": {"agree": 2, "disagree": 0}, "on_each_pair's_order": {"agree": 0, "disagree": 0, "too_close_to_tell": 1}}, "LAK against r²SCAN": {"on_each_member's_sign": {"agree": 2, "disagree": 0}, "on_each_pair's_order": {"agree": 0, "disagree": 0, "too_close_to_tell": 1}, "mean_difference": 0.35, "mean_absolute_difference_as_percent_of_the_mean_size": 1.7, "mean_absolute_difference_in_changes_between_members_as_percent_of_their_mean_size": null}, "HSE06 against r²SCAN": {"on_each_member's_sign": {"agree": 2, "disagree": 0}, "on_each_pair's_order": {"agree": 0, "disagree": 0, "too_close_to_tell": 1}, "mean_difference": 0.35, "mean_absolute_difference_as_percent_of_the_mean_size": 1.7, "mean_absolute_difference_in_changes_between_members_as_percent_of_their_mean_size": null}}}, {"quantity": "the mean over a film of the size of ⁶⁷Zn's C_Q at the nearest metal to an H on metal at charge −1 (with two electrons trapped on metals), in MHz", "methods_and_checks": ["Plane-wave PAW DFT in VASP 6.6.1, with the potentials In_d, Ga_d_GW, Zn, O and H, at 450 eV, in a periodic amorphous cell of about 72 metal atoms, made self-consistent at the one k-point (¼, ¼, ¼). Each run begins with a rough one in PBEsol, which in a charged cell gives a BRMIX warning, as it starts from neutral atoms. Every run is a single point at a structure that r²SCAN relaxed in our DFT code, in a cell that a learned potential had quenched. A defect's structure is a minimum from a search about one site. It needn't be the lowest there, nor its charge the stable one. The cell has one defect for about 100 O, and a uniform background cancels any charge. Its O are matched to the perfect film's by the least movement, which also names any vacant site, and a distance from the defect is from the nearest of that site and its H. r²SCAN and LAK are meta-GGAs, and HSE06 is a screened hybrid. A quadrupole coupling, as NMR sees it, is C_Q = eQV_zz/h, where V_zz is the largest principal value in size of the electric field gradient at the nucleus, with the atoms at rest and no spin. η is that tensor's asymmetry, from 0 to 1, and near 1 the sign of C_Q means little. Q is 2.85783 for ²H, −25.58 for ¹⁷O, 772 for ¹¹⁵In, 107 for ⁷¹Ga and 122 for ⁶⁷Zn, in mb (Pyykkö, Mol. Phys. 116, 1328, 2018), the last good to 8%. The cores are frozen, so their polarisation is left out. The atoms described are any H, any hydroxyl's O, the nearest metal to any H on metal and, where electrons are trapped, the nearby metal or pair of metals whose spheres gain most s electrons in r²SCAN. Beside an H, those must also match the metals that hold the electrons in our DFT code. If that leaves no O or no metal, the most changed one is added, which is that within 4 Å whose 1s level the defect moves most, up or down. In, Ga and Zn count as bonded to O within 2.65, 2.35 and 2.5 Å, and to H within 2.45, 2.2 and 2.25, and H to O within 1.3. Against PySCF's r²SCAN with all electrons in 11 small molecules, the gradients at In, Ga and Zn were on average 10 to 12% too small with the usual potentials, and 2 to 4% with semicore ones, which free the next s and p shells. With either they were about 4% too small at O, and 3% too large at H. In four cells of amorphous InGaZnO₄, semicore potentials raised In's by 10%, Ga's by 9% and Zn's by 4%. No value here is corrected for that. In five defects' cells with the usual potentials, a cutoff of 600 eV or four k-points moved an element's in r²SCAN by under 1% on average. No larger cell was tried, and no second code has repeated a film. Against seven measured couplings of Zn, Ga and O in crystalline oxides and hydroxides, r²SCAN's median miss was 20%, which misses our bar of 15%, LAK's 20% and HSE06's 18%. r²SCAN's were 20 to 26% too small at three Ga, 43% at the one Zn, and up to 17% too large at three O. With semicore potentials, which we tried afterwards, its median miss was 18%. We found none at In or H, or in a film. Sites with no such form, which can be most of them, give no value. Two sites that lead to one form count once, and a quantity is over those that have it in all its methods. The methods share their atoms, so they can agree on a difference that is only the sample's scatter."], "members": [{"member": "In:Ga:Zn = 2:1:1, cooled at 10 K/ps", "note": "Over 13 values, with a standard error of about 2.3. In 9, the form is shallow in r²SCAN, and may ionise in a larger cell. In 13, the form is of a sort that in HSE06 is almost never as stable as charge +1, except in Ga-rich films with no In. In 2, the form leaves a lasting rearrangement of the film. In 8, the form lies over another that a wider search found at its site.", "r²SCAN": 21.0, "LAK": 21.4, "HSE06": 21.7}, {"member": "In:Ga:Zn = 1:2:1, cooled at 10 K/ps", "note": "Over 9 values, with a standard error of about 2.1. In 4, the form lies over another that a wider search found at its site. In 9, the form is of a sort that in HSE06 is almost never as stable as charge +1, except in Ga-rich films with no In. In 1, the form leaves a lasting rearrangement of the film. In 3, the form is shallow in r²SCAN, and may ionise in a larger cell.", "r²SCAN": 17.9, "LAK": 18.3, "HSE06": 18.6}], "agreement": {"margin": 3.3, "all methods": {"on_each_member's_sign": {"agree": 2, "disagree": 0}, "on_each_pair's_order": {"agree": 0, "disagree": 0, "too_close_to_tell": 1}}, "LAK against r²SCAN": {"on_each_member's_sign": {"agree": 2, "disagree": 0}, "on_each_pair's_order": {"agree": 0, "disagree": 0, "too_close_to_tell": 1}, "mean_difference": 0.4, "mean_absolute_difference_as_percent_of_the_mean_size": 2.1, "mean_absolute_difference_in_changes_between_members_as_percent_of_their_mean_size": null}, "HSE06 against r²SCAN": {"on_each_member's_sign": {"agree": 2, "disagree": 0}, "on_each_pair's_order": {"agree": 0, "disagree": 0, "too_close_to_tell": 1}, "mean_difference": 0.7, "mean_absolute_difference_as_percent_of_the_mean_size": 3.6, "mean_absolute_difference_in_changes_between_members_as_percent_of_their_mean_size": null}}}, {"quantity": "the mean over a film of the size of ⁷¹Ga's C_Q at a metal with a share of the trapped electrons at charge −1 (with two electrons trapped on metals), in MHz", "methods_and_checks": ["Plane-wave PAW DFT in VASP 6.6.1, with the potentials In_d, Ga_d_GW, Zn, O and H, at 450 eV, in a periodic amorphous cell of about 72 metal atoms, made self-consistent at the one k-point (¼, ¼, ¼). Each run begins with a rough one in PBEsol, which in a charged cell gives a BRMIX warning, as it starts from neutral atoms. Every run is a single point at a structure that r²SCAN relaxed in our DFT code, in a cell that a learned potential had quenched. A defect's structure is a minimum from a search about one site. It needn't be the lowest there, nor its charge the stable one. The cell has one defect for about 100 O, and a uniform background cancels any charge. Its O are matched to the perfect film's by the least movement, which also names any vacant site, and a distance from the defect is from the nearest of that site and its H. r²SCAN and LAK are meta-GGAs, and HSE06 is a screened hybrid. A quadrupole coupling, as NMR sees it, is C_Q = eQV_zz/h, where V_zz is the largest principal value in size of the electric field gradient at the nucleus, with the atoms at rest and no spin. η is that tensor's asymmetry, from 0 to 1, and near 1 the sign of C_Q means little. Q is 2.85783 for ²H, −25.58 for ¹⁷O, 772 for ¹¹⁵In, 107 for ⁷¹Ga and 122 for ⁶⁷Zn, in mb (Pyykkö, Mol. Phys. 116, 1328, 2018), the last good to 8%. The cores are frozen, so their polarisation is left out. The atoms described are any H, any hydroxyl's O, the nearest metal to any H on metal and, where electrons are trapped, the nearby metal or pair of metals whose spheres gain most s electrons in r²SCAN. Beside an H, those must also match the metals that hold the electrons in our DFT code. If that leaves no O or no metal, the most changed one is added, which is that within 4 Å whose 1s level the defect moves most, up or down. In, Ga and Zn count as bonded to O within 2.65, 2.35 and 2.5 Å, and to H within 2.45, 2.2 and 2.25, and H to O within 1.3. Against PySCF's r²SCAN with all electrons in 11 small molecules, the gradients at In, Ga and Zn were on average 10 to 12% too small with the usual potentials, and 2 to 4% with semicore ones, which free the next s and p shells. With either they were about 4% too small at O, and 3% too large at H. In four cells of amorphous InGaZnO₄, semicore potentials raised In's by 10%, Ga's by 9% and Zn's by 4%. No value here is corrected for that. In five defects' cells with the usual potentials, a cutoff of 600 eV or four k-points moved an element's in r²SCAN by under 1% on average. No larger cell was tried, and no second code has repeated a film. Against seven measured couplings of Zn, Ga and O in crystalline oxides and hydroxides, r²SCAN's median miss was 20%, which misses our bar of 15%, LAK's 20% and HSE06's 18%. r²SCAN's were 20 to 26% too small at three Ga, 43% at the one Zn, and up to 17% too large at three O. With semicore potentials, which we tried afterwards, its median miss was 18%. We found none at In or H, or in a film. Sites with no such form, which can be most of them, give no value. Two sites that lead to one form count once, and a quantity is over those that have it in all its methods. The methods share their atoms, so they can agree on a difference that is only the sample's scatter."], "members": [{"member": "In:Ga:Zn = 2:1:1, cooled at 10 K/ps", "note": "Over 21 values, with a standard error of about 1.4. In 12, the form lies over another that a wider search found at its site. In 21, the form is of a sort that in HSE06 is almost never as stable as charge +1, except in Ga-rich films with no In. In 13, the form is shallow in r²SCAN, and may ionise in a larger cell. In 2, the form relaxes to another structure in HSE06. In 3, the form leaves a lasting rearrangement of the film.", "r²SCAN": 21.1, "LAK": 22.1, "HSE06": 22.0}, {"member": "In:Ga:Zn = 1:2:1, cooled at 10 K/ps", "note": "Over 21 values, with a standard error of about 1.8. In 21, the form is of a sort that in HSE06 is almost never as stable as charge +1, except in Ga-rich films with no In. In 9, the form lies over another that a wider search found at its site. In 5, the form is shallow in r²SCAN, and may ionise in a larger cell. In 1, the form relaxes to another structure in HSE06. In 4, the form leaves a lasting rearrangement of the film.", "r²SCAN": 21.4, "LAK": 22.6, "HSE06": 22.3}], "agreement": {"margin": 2.6, "all methods": {"on_each_member's_sign": {"agree": 2, "disagree": 0}, "on_each_pair's_order": {"agree": 0, "disagree": 0, "too_close_to_tell": 1}}, "LAK against r²SCAN": {"on_each_member's_sign": {"agree": 2, "disagree": 0}, "on_each_pair's_order": {"agree": 0, "disagree": 0, "too_close_to_tell": 1}, "mean_difference": 1.1, "mean_absolute_difference_as_percent_of_the_mean_size": 5.2, "mean_absolute_difference_in_changes_between_members_as_percent_of_their_mean_size": null}, "HSE06 against r²SCAN": {"on_each_member's_sign": {"agree": 2, "disagree": 0}, "on_each_pair's_order": {"agree": 0, "disagree": 0, "too_close_to_tell": 1}, "mean_difference": 0.9, "mean_absolute_difference_as_percent_of_the_mean_size": 4.2, "mean_absolute_difference_in_changes_between_members_as_percent_of_their_mean_size": null}}}, {"quantity": "the mean over a film of the size of ⁷¹Ga's C_Q at the nearest metal to an H on metal at charge +1, in MHz", "methods_and_checks": ["Plane-wave PAW DFT in VASP 6.6.1, with the potentials In_d, Ga_d_GW, Zn, O and H, at 450 eV, in a periodic amorphous cell of about 72 metal atoms, made self-consistent at the one k-point (¼, ¼, ¼). Each run begins with a rough one in PBEsol, which in a charged cell gives a BRMIX warning, as it starts from neutral atoms. Every run is a single point at a structure that r²SCAN relaxed in our DFT code, in a cell that a learned potential had quenched. A defect's structure is a minimum from a search about one site. It needn't be the lowest there, nor its charge the stable one. The cell has one defect for about 100 O, and a uniform background cancels any charge. Its O are matched to the perfect film's by the least movement, which also names any vacant site, and a distance from the defect is from the nearest of that site and its H. r²SCAN and LAK are meta-GGAs, and HSE06 is a screened hybrid. A quadrupole coupling, as NMR sees it, is C_Q = eQV_zz/h, where V_zz is the largest principal value in size of the electric field gradient at the nucleus, with the atoms at rest and no spin. η is that tensor's asymmetry, from 0 to 1, and near 1 the sign of C_Q means little. Q is 2.85783 for ²H, −25.58 for ¹⁷O, 772 for ¹¹⁵In, 107 for ⁷¹Ga and 122 for ⁶⁷Zn, in mb (Pyykkö, Mol. Phys. 116, 1328, 2018), the last good to 8%. The cores are frozen, so their polarisation is left out. The atoms described are any H, any hydroxyl's O, the nearest metal to any H on metal and, where electrons are trapped, the nearby metal or pair of metals whose spheres gain most s electrons in r²SCAN. Beside an H, those must also match the metals that hold the electrons in our DFT code. If that leaves no O or no metal, the most changed one is added, which is that within 4 Å whose 1s level the defect moves most, up or down. In, Ga and Zn count as bonded to O within 2.65, 2.35 and 2.5 Å, and to H within 2.45, 2.2 and 2.25, and H to O within 1.3. Against PySCF's r²SCAN with all electrons in 11 small molecules, the gradients at In, Ga and Zn were on average 10 to 12% too small with the usual potentials, and 2 to 4% with semicore ones, which free the next s and p shells. With either they were about 4% too small at O, and 3% too large at H. In four cells of amorphous InGaZnO₄, semicore potentials raised In's by 10%, Ga's by 9% and Zn's by 4%. No value here is corrected for that. In five defects' cells with the usual potentials, a cutoff of 600 eV or four k-points moved an element's in r²SCAN by under 1% on average. No larger cell was tried, and no second code has repeated a film. Against seven measured couplings of Zn, Ga and O in crystalline oxides and hydroxides, r²SCAN's median miss was 20%, which misses our bar of 15%, LAK's 20% and HSE06's 18%. r²SCAN's were 20 to 26% too small at three Ga, 43% at the one Zn, and up to 17% too large at three O. With semicore potentials, which we tried afterwards, its median miss was 18%. We found none at In or H, or in a film. Sites with no such form, which can be most of them, give no value. Two sites that lead to one form count once, and a quantity is over those that have it in all its methods. The methods share their atoms, so they can agree on a difference that is only the sample's scatter."], "members": [{"member": "In:Ga:Zn = 2:1:1, cooled at 10 K/ps", "note": "Over 8 values, with a standard error of about 2.3.", "r²SCAN": 18.5, "LAK": 18.6, "HSE06": 19.3}, {"member": "In:Ga:Zn = 1:2:1, cooled at 10 K/ps", "note": "Over 18 values, with a standard error of about 2.0. In 4, the form leaves a lasting rearrangement of the film.", "r²SCAN": 20.8, "LAK": 20.8, "HSE06": 21.5}], "agreement": {"margin": 3.3, "all methods": {"on_each_member's_sign": {"agree": 2, "disagree": 0}, "on_each_pair's_order": {"agree": 0, "disagree": 0, "too_close_to_tell": 1}}, "LAK against r²SCAN": {"on_each_member's_sign": {"agree": 2, "disagree": 0}, "on_each_pair's_order": {"agree": 0, "disagree": 0, "too_close_to_tell": 1}, "mean_difference": 0.05, "mean_absolute_difference_as_percent_of_the_mean_size": 0.3, "mean_absolute_difference_in_changes_between_members_as_percent_of_their_mean_size": null}, "HSE06 against r²SCAN": {"on_each_member's_sign": {"agree": 2, "disagree": 0}, "on_each_pair's_order": {"agree": 0, "disagree": 0, "too_close_to_tell": 1}, "mean_difference": 0.75, "mean_absolute_difference_as_percent_of_the_mean_size": 3.8, "mean_absolute_difference_in_changes_between_members_as_percent_of_their_mean_size": null}}}, {"quantity": "the mean over a film of the size of ⁷¹Ga's C_Q at the nearest metal to an H on metal at charge −1 (with two electrons trapped on metals), in MHz", "methods_and_checks": ["Plane-wave PAW DFT in VASP 6.6.1, with the potentials In_d, Ga_d_GW, Zn, O and H, at 450 eV, in a periodic amorphous cell of about 72 metal atoms, made self-consistent at the one k-point (¼, ¼, ¼). Each run begins with a rough one in PBEsol, which in a charged cell gives a BRMIX warning, as it starts from neutral atoms. Every run is a single point at a structure that r²SCAN relaxed in our DFT code, in a cell that a learned potential had quenched. A defect's structure is a minimum from a search about one site. It needn't be the lowest there, nor its charge the stable one. The cell has one defect for about 100 O, and a uniform background cancels any charge. Its O are matched to the perfect film's by the least movement, which also names any vacant site, and a distance from the defect is from the nearest of that site and its H. r²SCAN and LAK are meta-GGAs, and HSE06 is a screened hybrid. A quadrupole coupling, as NMR sees it, is C_Q = eQV_zz/h, where V_zz is the largest principal value in size of the electric field gradient at the nucleus, with the atoms at rest and no spin. η is that tensor's asymmetry, from 0 to 1, and near 1 the sign of C_Q means little. Q is 2.85783 for ²H, −25.58 for ¹⁷O, 772 for ¹¹⁵In, 107 for ⁷¹Ga and 122 for ⁶⁷Zn, in mb (Pyykkö, Mol. Phys. 116, 1328, 2018), the last good to 8%. The cores are frozen, so their polarisation is left out. The atoms described are any H, any hydroxyl's O, the nearest metal to any H on metal and, where electrons are trapped, the nearby metal or pair of metals whose spheres gain most s electrons in r²SCAN. Beside an H, those must also match the metals that hold the electrons in our DFT code. If that leaves no O or no metal, the most changed one is added, which is that within 4 Å whose 1s level the defect moves most, up or down. In, Ga and Zn count as bonded to O within 2.65, 2.35 and 2.5 Å, and to H within 2.45, 2.2 and 2.25, and H to O within 1.3. Against PySCF's r²SCAN with all electrons in 11 small molecules, the gradients at In, Ga and Zn were on average 10 to 12% too small with the usual potentials, and 2 to 4% with semicore ones, which free the next s and p shells. With either they were about 4% too small at O, and 3% too large at H. In four cells of amorphous InGaZnO₄, semicore potentials raised In's by 10%, Ga's by 9% and Zn's by 4%. No value here is corrected for that. In five defects' cells with the usual potentials, a cutoff of 600 eV or four k-points moved an element's in r²SCAN by under 1% on average. No larger cell was tried, and no second code has repeated a film. Against seven measured couplings of Zn, Ga and O in crystalline oxides and hydroxides, r²SCAN's median miss was 20%, which misses our bar of 15%, LAK's 20% and HSE06's 18%. r²SCAN's were 20 to 26% too small at three Ga, 43% at the one Zn, and up to 17% too large at three O. With semicore potentials, which we tried afterwards, its median miss was 18%. We found none at In or H, or in a film. Sites with no such form, which can be most of them, give no value. Two sites that lead to one form count once, and a quantity is over those that have it in all its methods. The methods share their atoms, so they can agree on a difference that is only the sample's scatter."], "members": [{"member": "In:Ga:Zn = 2:1:1, cooled at 10 K/ps", "note": "Over 10 values, with a standard error of about 1.7. In 9, the form is shallow in r²SCAN, and may ionise in a larger cell. In 2, the form leaves a lasting rearrangement of the film. In 8, the form lies over another that a wider search found at its site. In 10, the form is of a sort that in HSE06 is almost never as stable as charge +1, except in Ga-rich films with no In. In 3, the form relaxes to another structure in HSE06.", "r²SCAN": 20.5, "LAK": 20.6, "HSE06": 21.4}, {"member": "In:Ga:Zn = 1:2:1, cooled at 10 K/ps", "note": "Over 15 values, with a standard error of about 1.9. In 15, the form is of a sort that in HSE06 is almost never as stable as charge +1, except in Ga-rich films with no In. In 6, the form leaves a lasting rearrangement of the film. In 7, the form lies over another that a wider search found at its site. In 5, the form is shallow in r²SCAN, and may ionise in a larger cell. In 1, the form relaxes to another structure in HSE06.", "r²SCAN": 19.6, "LAK": 19.6, "HSE06": 20.1}], "agreement": {"margin": 2.8, "all methods": {"on_each_member's_sign": {"agree": 2, "disagree": 0}, "on_each_pair's_order": {"agree": 0, "disagree": 0, "too_close_to_tell": 1}}, "LAK against r²SCAN": {"on_each_member's_sign": {"agree": 2, "disagree": 0}, "on_each_pair's_order": {"agree": 0, "disagree": 0, "too_close_to_tell": 1}, "mean_difference": 0.05, "mean_absolute_difference_as_percent_of_the_mean_size": 0.2, "mean_absolute_difference_in_changes_between_members_as_percent_of_their_mean_size": null}, "HSE06 against r²SCAN": {"on_each_member's_sign": {"agree": 2, "disagree": 0}, "on_each_pair's_order": {"agree": 0, "disagree": 0, "too_close_to_tell": 1}, "mean_difference": 0.7, "mean_absolute_difference_as_percent_of_the_mean_size": 3.5, "mean_absolute_difference_in_changes_between_members_as_percent_of_their_mean_size": null}}}]}